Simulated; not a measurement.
{"formula": "Ba2InRuO6", "space_group": "Fm-3m", "property": "altermagnetism and spin splitting", "method": {"name": "r²SCAN", "program": "dft", "known_error": "Its classing of a given order agreed with a second analysis for all 137 antiferromagnets in our tests, so it is as sure as the calculated order and structure."}, "notes": ["These values belong to the calculated collinear order, which may well not be the real one, and another order would have others.", "The remaining notes are on the crystal's structure and ground state.", "r²SCAN can choose the wrong magnetic order, or give one to a crystal that really has none."], "caution": "The crystal's structure or ground state is in some doubt; see the notes after the results.", "values": {"is_altermagnet": false, "largest_spin_moment_within_a_sphere_μB": 1.56}, "structure": {"cell": {"a": 8.216}, "sites": [["Ba", "8c", 0.25, 0.25, 0.25], ["In", "4a", 0, 0, 0], ["Ru", "4b", 0.5, 0.5, 0.5], ["O", "24e", 0.2614, 0, 0]], "relaxed_in": "r²SCAN", "starting_structure": "a calculated one from the Alexandria database"}, "ground_state": {"method": "r²SCAN", "program": "dft", "energy_above_hull_meV_per_atom": 0, "magnetic_order": "antiferromagnetic"}, "notes_on_the_results": {"notes": ["In the calculated order, spins are opposed in 2/3 of the Ru–Ru pairs at 5.81 Å and in none at 8.22 Å. The real crystal's pattern can be another.", "It isn't an altermagnet, since a translation takes one spin's atoms to the other's, which makes the two spins' bands the same at every k-point. None of the orders that were searched is one.", "The remaining notes are on the crystal's structure and ground state.", "Without a U, the gap in r²SCAN of a compound with moments on an open d shell can be several times too narrow.", "The ground state leaves out spin–orbit coupling, which is strong on Ru, and can change or remove the moments, and with them the order and any gap."]}}